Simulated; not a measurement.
{"formula": "Al2WO6", "space_group": "P4_2/mnm", "property": "pair of antisites", "of": {"defect": "Al and W on each other's sites", "charge": 0}, "method": {"name": "r²SCAN supercell, relaxed in a fixed cell", "program": "dft", "known_error": "It wasn't checked against measurement; in our tests larger cells changed it by up to 0.52 eV, and may change it by more where the two atoms aren't neighbours or leave their sites."}, "notes": ["Two nearby atoms of unlike elements, from among Al and W, were exchanged in a supercell of 108 atoms that repeats every 10.0 Å, and all atoms were relaxed in the fixed cell.", "Only the neutral defect was calculated, though in a crystal with a gap a charged one may cost less.", "The values leave out spin–orbit coupling.", "The remaining notes are on the crystal's structure and ground state.", "The gap in r²SCAN is typically 20 to 30% too narrow, by our tests."], "values": {"energy_to_exchange_two_nearby_atoms_eV": 1.64}, "structure": {"cell": {"a": 4.486, "c": 8.604}, "sites": [["Al", "4e", 0, 0, 0.3359], ["W", "2a", 0, 0, 0], ["O", "4f", 0.3048, 0.3048, 0], ["O", "8j", 0.3017, 0.3017, 0.3338]], "relaxed_in": "r²SCAN", "starting_structure": "a calculated one from the Alexandria database"}, "ground_state": {"method": "r²SCAN", "program": "dft", "energy_above_hull_meV_per_atom": 13, "magnetic_order": "none"}, "notes_on_the_results": {"notes": ["The pair is Al–W (2.89 Å), whose exchange takes 1.64 eV.", "The mean distance to the atoms that were nearest to each site goes from 1.91 to 1.91 Å with W on Al's site (6 O, which end at 1.81 to 1.99 Å) and from 1.91 to 1.95 Å with Al on W's site (6 O, which end at 1.81 to 2.14 Å).", "The crystal's gap in r²SCAN is 2.01 eV, and the swap leaves 2.0 electrons in it, about 0.3 eV above the valence band.", "A learned potential (PET-OMat) gave DFT its first guess, and found no other low minimum by pushing the atoms around this pair, leaving aside any in which it goes back."]}, "run_times": {"this_property": ["The learned potential PET-OMat, relaxations of a supercell with an antisite pair (108 atoms, 1 defect position): 70 s on 16 vCPUs (Intel Xeon).", "r²SCAN relaxation in a fixed cell, 2 runs (108 atoms, 9 k-points, 6 steps): 30 to 56 s each on 16 vCPUs.", "r²SCAN single point, 3 runs (108 atoms): from 23 s (18 k-points) to 41 s (9 k-points, spin-polarised) on 16 vCPUs, summing to 90 s.", "r²SCAN single point, 2 runs (18 atoms): 5 s (108 k-points) and 5 s (54 k-points) on 4 vCPUs (AMD EPYC).", "Together these used 66 vCPU-minutes.", "Its runs, timed or not, include those on the perfect crystal."]}}